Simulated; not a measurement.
{"formula": "CdTe", "space_group": "P6_422", "property": "point defect", "of": {"defect": "Te on Cd's site"}, "method": {"name": "DD-RSH-CAM supercell at one k-point, with the atoms held where r²SCAN+rVV10 left them after a search in PBEsol, and corrected for its size", "program": "VASP 6.6.1, with our DFT code for the band gap and the permittivities, and pydefect 0.10.1 for the correction"}, "notes": ["Charges from +4 to −2 were calculated, in a supercell of 54 atoms whose images lie 13.0 Å apart. There, at one mean-value k-point, away from Γ, VASP relaxed 27 defect structures with PBEsol, and then, with r²SCAN+rVV10, the best at each charge that the defect held. A relaxation stops, often at its first step in the second functional, once it is predicted to gain under 4 meV more in the first or 8 meV in the second, and that gain is counted. One that runs out of steps may have up to 50 meV left. The size correction (after Kumagai and Oba) uses a static permittivity of 17.2 to 17.9 by axis.", "VASP then ran DD-RSH-CAM on six of the defect's structures and on the perfect cell, with the atoms held. Those are the states that were stable in r²SCAN or might become so, and the hybrid hasn't tested any other charge. The valence-band top is the perfect cell's highest level, moved by r²SCAN's step from its k-point to the true top, and the gap of 1.1 eV is DD-RSH-CAM's by our DFT code. These values leave out spin–orbit coupling, which narrows the ground state's gap by 0.09 eV. DD-RSH-CAM's share of exact exchange falls from 100% at short range to 10% at long range, which is the inverse of the crystal's electronic permittivity, and is half way between at 0.4 Å.", "Only the nearest neighbours are listed, so longer bonds may be left out.", "The remaining notes are on the crystal's structure and ground state.", "A real form can lie above another if it is made at high pressure or temperature. DFT can also misrank two forms, as r²SCAN puts rutile above anatase, and hcp Co above bcc.", "Without spin–orbit coupling, a narrow gap in r²SCAN+rVV10 of a compound of Sb, Te, Hg or Tl can be too wide as well as too narrow."], "caution": "Some of these results are doubtful; see the notes after them.", "values": {"host_band_gap_eV": 1.13, "stable_charges": [2, 1, 0, -1], "transition_levels": [{"charges": "+2/+1", "above_valence_band_eV": 0.22, "below_conduction_band_eV": 0.92}, {"charges": "+1/0", "above_valence_band_eV": 0.54, "below_conduction_band_eV": 0.59}, {"charges": "0/-1", "above_valence_band_eV": 1.02, "below_conduction_band_eV": 0.11}]}, "structure": {"cell": {"a": 4.526, "c": 10.426}, "sites": [["Cd", "3c", 0.5, 0, 0], ["Te", "3d", 0.5, 0, 0.5]], "relaxed_in": "r²SCAN+rVV10", "starting_structure": "a calculated one from the Materials Project"}, "ground_state": {"method": "r²SCAN+rVV10", "program": "our DFT code", "energy_above_hull_meV_per_atom": 72, "magnetic_order": "none"}, "notes_on_the_results": {"notes": ["As the Fermi level rises through the gap, the defect's charge goes from +2 to +1, then 0, then −1. (+2/+1) lies 0.22 eV above the valence-band top and 0.92 eV below the conduction-band bottom. (+1/0) lies 0.54 eV above the valence-band top and 0.59 eV below the conduction-band bottom. (0/−1) lies 1.02 eV above the valence-band top and 0.11 eV below the conduction-band bottom.", "Counting from the valence-band top, the study from r²SCAN+rVV10's energies, in HSE06's gap of 0.9 eV, has (+2/+1) at 0.10 eV; (+1/0) unsettled at 0.49 eV; (0/−1) at 0.91 eV. That puts (+2/+1) 0.82 eV and (0/−1) 0.01 eV below HSE06's conduction-band bottom. That study's energy at a charge of +1 isn't plain r²SCAN's, whose self-interaction tends to spread a carrier. The trapped electron's energy is taken from its orbital, as calculated in the same structure without that carrier. Not all of that study's levels are settled.", "At a charge of +2, it has 5 Te at 2.92 to 3.55 Å, where Cd had 4 Te at 2.85 Å, and lies 0.6 Å off the site. At a charge of +1, with one unpaired electron and 78% of the atoms' spin on two Te, it has 4 Te at 2.84 to 3.28 Å, where Cd had 4 Te at 2.85 Å, and lies 0.6 Å off the site. At a charge of 0, it has 3 Te at 2.79 to 3.12 Å, where Cd had 4 Te at 2.85 Å (of which 1 Te is now 3.49 Å away), and lies 0.6 Å off the site. At a charge of −1, with one unpaired electron and 55% of the atoms' spin on one Te, it has 5 Te at 2.93 to 3.51 Å and 1 Cd at 3.03 Å, where Cd had 4 Te at 2.85 Å, and lies 1.2 Å off the site.", "With self-interaction taken out, the study in r²SCAN traps an electron 0.82 eV from the conduction-band bottom, at a charge of +1. Methods can differ by half an eV or more on such a carrier, even on one structure.", "That near the valence-band top, and at so high a charge, (+2/+1) may not lie in the gap at all, given the error of the correction for the cell's size. Not every starting structure settled in the search for a distortion that traps an electron at a charge of +2, so a lower state at a charge of +1 may have been missed.", "The level (0/−1) lies so near the conduction-band bottom that the charge −1 may not be stable.", "The remaining notes are on the crystal's structure and ground state.", "The crystal's relaxation began in space group P3_121 with 6 atoms in the primitive cell, and ended within 0.03 Å of the higher symmetry of space group P6_422.", "The crystal lies 72 meV per atom above another structure of this formula, a measured one (COD 9008840) in space group F-43m."], "on_the_method": {"known_error": "This sort of defect wasn't checked systematically, but donors' levels deeper than 0.1 eV were 0.4 eV from measured ones on average, and anion vacancies' 0.2 eV."}}, "run_times": {"this_property": ["Our DFT code, r²SCAN DFPT permittivity and Born charges with their ground state (6 atoms, 243 k-points, further k-points of its own for the field's response): 38 s on 16 vCPUs (AMD EPYC).", "Our DFT code, RPA@r²SCAN dielectric matrix at one q-point with its ground state (6 atoms, 4 k-points, 771 empty bands, 150 eV screening cutoff): 14 s on 16 vCPUs (AMD EPYC).", "Our DFT code, DD-RSH-CAM single point (6 atoms, 72 k-points): 30 s on 16 vCPUs (AMD EPYC).", "Our DFT code, DD-RSH-CAM's screened stand-in single point with band energies (6 atoms, 72 k-points, bands at 1 k-point): 47 s on 16 vCPUs (AMD EPYC).", "Our DFT code, r²SCAN single point, 2 runs (6 atoms): 9 s (75 k-points) and 12 s (243 k-points) on 4 vCPUs (AMD EPYC).", "Our DFT code, r²SCAN single point with band energies, 2 runs (6 atoms, 144 k-points): 11 s (bands at 6 k-points) and 19 s (bands at 70 k-points) on 4 vCPUs (AMD EPYC).", "Our DFT code, HSE06 single point with band energies (6 atoms, 72 k-points, bands at 1 k-point): 45 s on 16 vCPUs (AMD EPYC).", "Our DFT code, r²SCAN single point with band energies (6 atoms, 144 k-points, bands at 4 k-points): 11 s on 4 vCPUs (AMD EPYC).", "Our DFT code, r²SCAN DFPT Γ-point phonons, permittivity and Born charges with their ground state (6 atoms, 144 k-points, further k-points of its own for the field's response): 56 s on 16 vCPUs (AMD EPYC).", "pydefect, finite-size charge corrections, 33 runs: 2 to 4 s each on 4 vCPUs (AMD EPYC), summing to 82 s.", "Its runs, timed or not, include those on the perfect crystal, and the semilocal search for the defect's structures."]}}